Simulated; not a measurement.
{"step": "CH3CCHC* → CH2CCHC* + H*", "face": "CoSi₂(110)", "about": "Part of a network of reactions for the thermal atomic layer deposition of CoSi2 on itself. The slab was cut from the crystal at rev-vdW-DF2's lattice (a = 5.349 Å), and is 7.6 Å thick, with its lowest 60% of atoms held and Co and Si outermost. In rev-vdW-DF2 its surface energy is 16% above that of the lowest face that was tried, (111), at chemical potentials midway between those of the film's equilibria with its two neighbouring solids. In rev-vdW-DF2's tests of this slab with Cl, CO and an adatom, a finer k-mesh than the energies' moved an energy of adsorption by up to 0.03 eV (1.8%), a wider cell (where the site was the same) by 0.02 eV (1.3%), and more held layers by 0.03 eV (1.8%), where the percentages are of those energies' mean size.", "method": "Plane-wave PAW DFT in our DFT code. rev-vdW-DF2 made the structures and vibrations, from starts that learned potentials proposed, and r²SCAN+rVV10, optB88-vdW and RPBE are single points on those structures. optB88-vdW is close kin to rev-vdW-DF2, so their agreement shows little, and RPBE has no dispersion, so it binds large fragments too weakly. A star marks what is adsorbed. Each fragment is alone in its cell on a clean face, where a film that grows is crowded and rough. Energies are electronic, with no zero-point energy unless they say so. The slab is Co30Si60, with its lowest 54 atoms held, in a cell of 1.21 nm² by 25 Å, with a dipole correction. Its k-mesh is 2×2 shifted for structures and 3×3 shifted for energies, which are extrapolated from a Gaussian smearing of 0.2 eV. Each energy had a search for lower electronic states. rev-vdW-DF2's also tested for a magnet, and the other methods have spin only where it found one. Wavenumbers are with the slab held still, so by the reduced mass the stretch of a bond to one of its atoms is too low, by up to about half where that atom is much the lighter. Reactants and products are each at their lowest found, and apart, from runs that aren't among those timed here. Atoms count as bonded within 1.22 times the sum of their covalent radii plus 0.1 Å, and hollows of different stacking aren't told apart.", "search": "The learned potential PET-MAD began 18 scans and 40 guesses with the bonds half made, and refined the lowest, which it also tried at 24 other places. Another learned potential climbed from 32 copies of the lowest tops. DFT tried 2 of the lowest paths, and a lower one may exist. Moves between sites and conformers are taken to be faster than the step. One calculator jumped between all these structures, which is the likely cause of any warning on its trajectory's energy.", "known_errors": ["Against 15 barriers of small molecules on Ru, Rh, Ir and NiAl, derived from measurements (three are those of functionals that match molecular beams, one of them RPBE), the mean absolute error was 0.41 eV (46% of the mean size) in rev-vdW-DF2, 0.50 (55%) in r²SCAN+rVV10, 0.35 (39%) in optB88-vdW and 0.16 (18%) in RPBE. On average rev-vdW-DF2 put the 7 from the gas 0.56 eV (77%) too low, the 5 splittings on the surface 0.29 eV (31%) too low and the 3 recombinations 0.28 eV (22%) too high. In rev-vdW-DF2, 29 differences between them of over 0.2 eV (0.87 on average) were 58% off, and 86% had the right sign. So rev-vdW-DF2 missed our pass mark (0.2 eV and 25%, with differences under 50% off and 85% right in sign). RPBE met it. Trends between faces are barely tested. No measured case had a halogen, a precursor or a large ligand, or was on Mo or a silicide.", "A random 162 steps were searched again on PET-MAD alone, about three times as hard and from another seed. In rev-vdW-DF2 its top was over 0.1 eV lower (about 14% of a typical barrier) in 24, and that much higher in 11. Only 10 of the lower ones were converged saddles that lead to the products, and those were at most 0.5 eV lower.", "As a test of the program alone, VASP made r²SCAN+rVV10 single points on the same structures for 1099 steps of smaller fragments without spin. Its barriers differed from our DFT code's by a mean 0.004 eV (0.6% of their mean size), and by at most 0.03."], "outcome": "The top is a saddle that was converged on DFT's forces, with a negative curvature along its mode. DFT relaxations from its two sides gave the structures before and after it. Those could stop at 0.05 eV/Å, so either may be a shelf and no true minimum.", "top_above_the_reactants_eV": {"rev-vdW-DF2": 0.51, "r²SCAN+rVV10": 0.39, "optB88-vdW": 0.63, "RPBE": 0.64, "range": "0.25 eV, 46% of their mean size (0.24 eV without RPBE)"}, "reaction_energy_eV": {"rev-vdW-DF2": 0.24, "r²SCAN+rVV10": 0.08, "optB88-vdW": 0.33, "RPBE": 0.37, "range": "0.29 eV, 114% of their mean size (0.25 eV without RPBE)", "signs": "agree"}, "rates": {"about": "By transition-state theory, at kT/h over the highest in free energy of the top and the two sides, with no tunnelling, diffusion or count of equivalent paths. Where two fragments meet, a constant is per site, and is to be multiplied by both coverages. The adsorbate's atoms vibrate harmonically on a rigid slab, with imaginary modes and those under 50 cm⁻¹ raised to that, which understates the entropy of what is loosely bound.", "°C": [200, 300, 400], "forward": {"rev-vdW-DF2_zero_point_change_to_the_top_eV": -0.13, "rev-vdW-DF2_prefactor_over_the_top_at_300_°C_per_s": "2.8e+12", "log10_rate_constant_per_s": {"rev-vdW-DF2": [8.4, 9.1, 9.6], "r²SCAN+rVV10": [9.7, 10.2, 10.5], "optB88-vdW": [7.1, 8.0, 8.7], "RPBE": [7.0, 8.0, 8.7], "range": [2.7, 2.2, 1.8], "range_without_RPBE": [2.6, 2.2, 1.8]}}, "backward": {"rev-vdW-DF2_zero_point_change_to_the_top_eV": -0.01, "rev-vdW-DF2_prefactor_over_the_top_at_300_°C_per_s": "7.6e+12", "log10_rate_constant_per_s": {"rev-vdW-DF2": [10.1, 10.6, 11.0], "r²SCAN+rVV10": [9.7, 10.3, 10.7], "optB88-vdW": [9.8, 10.4, 10.8], "RPBE": [10.2, 10.7, 11.0], "range": [0.5, 0.4, 0.3], "range_without_RPBE": [0.4, 0.3, 0.3]}}}, "in_rev-vdW-DF2": {"apart": {"CH3CCHC*": "C to 1 Co and 1 Si; C to 2 Si", "CH2CCHC*": "C to 1 Co and 1 Si (×2); C to 1 Co", "H*": "H to 1 Co and 1 Si"}, "along_the_path": {"before": {"eV_against_the_top_on_the_structures_mesh": -0.29, "parting_C5–H8_Å": 1.16, "bonded": "C to 1 Co and 1 Si (×2); C to 1 Co; H to 1 Co"}, "top": {"eV_against_the_top_on_the_structures_mesh": 0.0, "parting_C5–H8_Å": 1.65, "bonded": "C to 1 Co and 1 Si (×2); C to 1 Co; H to 1 Co"}, "after": {"eV_against_the_top_on_the_structures_mesh": -0.2, "parting_C5–H8_Å": 2.36, "bonded": "C to 1 Co and 1 Si (×2); C to 1 Co; H to 1 Co and 1 Si"}}, "at_the_top": {"bonds_to_the_slab_Å": {"C1–Si(s)": [1.87], "C1–Co(s)": [1.9], "C4–Si(s)": [1.89], "C4–Co(s)": [2.1], "C5–Co(s)": [2.11], "H8–Co(s)": [1.54]}, "own_bonds_Å": {"C1–C2": 1.37, "C2–H3": 1.1, "C2–C4": 1.46, "C4–C5": 1.44, "C5–H6": 1.1, "C5–H7": 1.09}, "bader_charge_e": -1.82, "bader_charges_e": {"C1": -0.96, "C2": -0.06, "H3": 0.03, "C4": -0.74, "C5": -0.1, "H6": 0.04, "H7": 0.05, "H8": -0.08}, "work_function_eV": {"clean": 5.09, "with_it": 4.72}, "d_band_centre_of_the_bonded_atoms_when_clean_eV": -1.17, "largest_move_of_a_slab_atom_Å": 0.25, "wavenumbers_cm-1": "823i 207 235 276 350 397 445 462 505 549 635 751 869 948 1051 1141 1204 1261 1418 1427 1831 2920 2984 3064", "structure_Å": "C1 0.00 0.00 1.06; C2 0.98 0.77 1.63; H3 0.72 1.62 2.28; C4 2.41 0.48 1.47; C5 3.40 1.18 2.24; H6 3.03 1.86 3.01; H7 4.31 0.65 2.53; H8 4.18 2.39 1.45; Co(s) -1.64 -0.01 0.11; Si(s) 0.30 -1.52 0.00; Co(s) 3.51 1.77 0.22; Si(s) 2.93 -0.64 0.04"}}, "run_times": ["a search for a fragment's poses with the learned potential PET-MAD (98 atoms): 784 s on 16 vCPUs (AMD EPYC).", "a search for a step's saddles with the learned potential PET-MAD (98 atoms): 1,527 s on 16 vCPUs (AMD EPYC).", "rev-vdW-DF2 search for a saddle and its ends in our DFT code, with the learned potential PET-MAD choosing the steps (98 atoms): 788 s on 16 vCPUs (Intel Xeon).", "rev-vdW-DF2 relaxation of a slab in our DFT code (90 atoms): 25 s on 16 vCPUs (AMD EPYC).", "rev-vdW-DF2 single point on a slab in our DFT code, with a search for lower electronic states, 3 runs (90 to 98 atoms): 59 to 470 s each on 16 vCPUs (AMD EPYC, Intel Xeon).", "r²SCAN+rVV10 single point on a slab in our DFT code, with a search for lower electronic states, 2 runs (90 to 98 atoms): 132 to 145 s each on 16 vCPUs (AMD EPYC).", "optB88-vdW single point on a slab in our DFT code, with a search for lower electronic states, 2 runs (90 to 98 atoms): 154 to 161 s each on 16 vCPUs (Intel Xeon).", "RPBE single point on a slab in our DFT code, with a search for lower electronic states, 2 runs (90 to 98 atoms): 38 to 89 s each on 16 vCPUs (AMD EPYC, Intel Xeon).", "searches for saddles and their ends with a learned potential, and not DFT (98 atoms): 23 s on one shared H100.", "rev-vdW-DF2 force constants of an adsorbate by finite differences in our DFT code, 2 runs (98 atoms): 518 to 523 s each on 16 vCPUs (AMD EPYC)."]}